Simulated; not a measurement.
{"formula": "Hf3NiC", "space_group": "Cmcm", "property": "relaxed structure and formation energy", "method": {"name": "r²SCAN", "program": "dft", "known_error": "On alloys and other crystals with few anions or none in our tests, it missed measured formation enthalpies by 0.05 eV per atom and volumes by 1.5% on average. Its competing phases and elements may have used any of our builds. Put on one zero, their energies agreed within 0.13 meV per atom in nine of ten, but about one magnetic run in fifty ended in another state."}, "notes": ["A learned potential took the relaxation's first steps, and DFT finished it. No distortion of lower symmetry was looked for, except any that an order of spins or orbitals brings, so the crystal may be unstable against one.", "The values with spin–orbit coupling rest on a further run, with no atom moved. All the others leave it out.", "The hull is built from a list of measured and predicted phases of these elements, in the same method. Most of those were relaxed by a learned potential and then loosely by DFT, which in a few left the potential's cell as it was.", "In our tests the cohesive energies of 22 transition metals missed by 0.4 eV per atom on average, and a compound carries its elements' errors in proportion.", "The states at the Fermi level are averaged over about 0.1 eV.", "A label such as Hf1 counts that element's sites, in the structure's order.", "Our list of phases has no other structure of this formula, so none was compared."], "values": {"formation_energy_eV_per_atom": -0.655, "energy_above_hull_meV_per_atom": 10, "cohesive_energy_eV_per_atom": 6.93, "band_gap_eV": 0.0, "states_at_fermi_level_per_eV_per_atom": 0.62, "unenhanced_sommerfeld_coefficient_mJ_per_K2_per_mol_of_atoms": 1.45, "density_g_per_cm3": 12.56, "volume_Å3_per_atom": 16.02, "magnetic_order": "none", "formation_energy_with_spin_orbit_eV_per_atom": -0.66, "band_gap_with_spin_orbit_eV": 0.0, "states_at_fermi_level_with_spin_orbit_per_eV_per_atom": 0.62, "dimensions_of_bonding": 3, "is_polar": false, "nearest_neighbours_Å": {"Hf–C": 2.27, "Hf–Ni": 2.62}, "neighbours": {"Hf1": "2 C at 2.32 Å (143° apart), 2 Ni at 2.62 Å and 10 Hf (4 at 3.19, 2 at 3.28 and 4 at 3.29 Å)", "Hf2": "2 C at 2.27 Å (93° apart), 3 Ni (2 at 2.66 and 1 at 3.06 Å) and 10 Hf at 3.14 to 3.31 Å", "Ni": "8 Hf (2 at 2.62, 4 at 2.66 and 2 at 3.06 Å)", "C": "6 Hf (4 at 2.27 and 2 at 2.32 Å) [CHf₆ octahedron]"}, "shortest_distances_of_other_pairs_Å": {"Ni–Ni": 3.28}, "lowest_mixture_of_other_formulas": [{"formula": "Hf3C2", "space_group": "Fddd", "share_of_atoms": 0.5, "formation_energy_eV_per_atom": -0.929, "structure_is_from": "Alexandria"}, {"formula": "HfNi", "space_group": "Cmcm", "share_of_atoms": 0.4, "formation_energy_eV_per_atom": -0.5, "structure_is_from": "the Materials Project"}, {"formula": "Hf", "share_of_atoms": 0.1}], "energy_above_that_mixture_meV_per_atom": 10}, "structure": {"cell": {"a": 3.282, "b": 11.133, "c": 8.771}, "sites": [["Hf", "4c", 0, 0.0667, 0.25], ["Hf", "8f", 0, 0.3687, 0.0648], ["Ni", "4c", 0, 0.7497, 0.25], ["C", "4a", 0, 0, 0]], "relaxed_in": "r²SCAN", "before_relaxation": {"source": "a calculated one from the Alexandria database", "space_group": "Cmcm", "cell": {"a": 3.292, "b": 11.185, "c": 8.791}, "sites": [["Hf", "4c", 0, 0.0656, 0.25], ["Hf", "8f", 0, 0.3688, 0.0638], ["Ni", "4c", 0, 0.7495, 0.25], ["C", "4a", 0, 0, 0]]}}, "notes_on_the_results": {"notes": ["The formation energy is relative to hcp Hf, ferromagnetic fcc Ni and graphite.", "The relaxed crystal is itself among the listed phases, one from Alexandria.", "No lower state came from starting with parallel or opposed spins."]}, "run_times": {"relaxation_and_ground_state": ["The learned potential PET-OMat, first guess at the structure, which DFT may not use (10 atoms): 9 s on 4 vCPUs (Intel Xeon).", "r²SCAN single point, 11 runs: from 8 s (10 atoms, 192 k-points, light settings) to 1.9 min (20 atoms, 96 k-points, spin-polarised, light settings) on 4 vCPUs, summing to 9.4 min.", "r²SCAN relaxation (10 atoms, 288 k-points, 5 steps): 30 s on 4 vCPUs (AMD EPYC).", "r²SCAN single point with band energies (10 atoms, 288 k-points, bands at 238 k-points): 34 s on 4 vCPUs (AMD EPYC 9R45).", "r²SCAN single point with density of states (10 atoms, 108 k-points, 864-point k-mesh for the density of states): 18 s on 4 vCPUs (AMD EPYC).", "r²SCAN+SOC single point with density of states (10 atoms, 108 k-points, 864-point k-mesh for the density of states): 49 s on 16 vCPUs (AMD EPYC).", "Together these used 57 vCPU-minutes."]}}